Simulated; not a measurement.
{"formula": "Ag3Sn", "space_group": "Pmmn", "property": "dilute substitutional solute", "of": {"solute": "Zn"}, "method": {"name": "r²SCAN supercell, relaxed in a fixed cell and corrected for its strain", "program": "dft", "known_error": "In pure non-magnetic metals, plain r²SCAN missed 22 measured heats of solution by 0.13 eV on average and up to 0.5, 32 changes of volume by 0.6 Å³ and up to 3.8, with transition metals' the worst, and 18 bindings with a vacancy by 0.07 eV and up to 0.2, and all three heats at saturation were 0.3 to 0.7 eV too high; no compound was checked."}, "notes": ["One atom of Zn took the place of one of Sn or Ag in a supercell of 48 atoms that repeats every 9.3 Å, and the atoms were relaxed in the fixed cell. Each of three unlike sites was calculated.", "No site between the atoms was calculated. Each relaxation kept its starting symmetry, so a lower form with less would have been missed. Zero-point motion and the entropy of vibrations are left out.", "An element's sites are numbered in the order in which the structure lists them.", "The values leave out spin–orbit coupling.", "The remaining notes are on the crystal's structure and ground state.", "r²SCAN puts grey tin, the reference for Sn, about 0.1 eV per atom too far below white tin, the metal (against the real difference in Mehl et al., arXiv:2010.07168). So a metal's formation energy can be about 0.1 eV too high for each Sn atom, as our fit to measured intermetallics also finds, with a wide scatter. That changes its energy above the hull only where elemental Sn is a competing phase."], "structure": {"origin_choice": 2, "cell": {"a": 4.801, "b": 6.005, "c": 5.219}, "sites": [["Ag", "2a", 0.25, 0.25, 0.1731], ["Ag", "4e", 0.25, 0.0004, 0.6623], ["Sn", "2b", 0.25, 0.75, 0.1679]], "relaxed_in": "r²SCAN", "starting_structure": "a measured one from the Crystallography Open Database"}, "values": {"replaces": "Sn", "heat_of_solution_from_its_element_eV": 0.04, "chemical_potential_of_the_replaced_atom_for_that_heat_from_its_element_eV": 0.0, "heat_of_solution_at_saturation_eV": 0.15, "change_of_volume_Å3_per_solute_atom": -9.2}, "ground_state": {"method": "r²SCAN", "program": "dft", "energy_above_hull_meV_per_atom": 19, "magnetic_order": "none"}, "notes_on_the_results": {"notes": ["Its heat of solution on Sn is 0.04 eV, counted from hcp Zn (space group P6_3/mmc). That is for the growth of the host that favours the solute most, with a chemical potential, counted from the element at 0 K, of 0.00 eV for Sn, in equilibrium with elemental Ag. It would be 0.18 eV on Ag2 and 0.20 eV on Ag1, in the growth that favours each. At saturation the heat on Sn is 0.15 eV, with chemical potentials, counted from the elements at 0 K, of −0.11 eV for Zn and 0.00 eV for Sn, in equilibrium with elemental Ag and solid Ag₂Zn from Alexandria. The higher that is, the less dissolves.", "Relaxing moves the nearest atoms: 12 Ag by 0.08 Å inwards on average. By the cell's stress and the host's bulk modulus, each atom of Zn would shrink the crystal by 9.2 Å³, or 49% of a mean atom's volume. For the fixed cell's strain, 0.02 eV has been taken off its energy there. No moment was put on the solute."]}, "run_times": {"this_property": ["Choice of a supercell: 3 s on 16 vCPUs (Intel Xeon).", "r²SCAN single point, 9 runs: from 12 s (8 atoms, 1,134 k-points) to 4.8 min (48 atoms, 189 k-points) on 16 vCPUs (AMD EPYC), summing to 15 min.", "r²SCAN relaxation in a fixed cell, 6 runs (48 atoms, 18 k-points): from 38 s to 57 s (both of those: 4 steps) on 16 vCPUs (AMD EPYC), summing to 4.7 min.", "Together these used 5.3 vCPU-hours.", "Its runs, timed or not, include those on the perfect crystal, but not any shared ones behind its elements' energies and its competing phases."]}}